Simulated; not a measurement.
{"formula": "GeSi3", "space_group": "P-4m2", "property": "Pockels effect", "method": {"name": "r²SCAN perturbation theory for χ⁽²⁾, the Raman tensors, the Born charges and the vibrations at Γ, in a clamped cell at 0 K and at low optical frequency", "program": "The DFT code for the response and the vibrations for the crystal's structure, with our own scripts for combining those by Veithen, Gonze and Ghosez's formula", "known_error": "In our tests on three crystals whose gaps in r²SCAN are under 1.5 eV, CdSe's r was 0.9 times the measured one, GaAs's 1.4 times, and CuCl's had the wrong sign."}, "notes": ["r is in Voigt's notation, with x, y and z along a, b and c. Symmetry gives the entries that aren't listed, and all change sign in the inverted crystal.", "Each largest value is over all polarisations of the light and directions of the field. The field's sense, which isn't given, is the one that makes r positive, and its parts' signs follow that.", "A field E changes the refractive index n by −n³rE/2."], "values": {"largest_r_pm_per_V": 0.02, "largest_n3r_pm_per_V": 0.85, "largest_n3r_over_the_permittivity_along_the_field_pm_per_V": 0.07, "of_the_largest_r": {"light_polarised": "along a", "field": "along c", "electrons_part_pm_per_V": 0.04, "ions_part_pm_per_V": -0.02, "clamped_permittivity_along_the_field": 12.4, "vibrations_that_give_most": [{"frequency_cm-1": 487, "part_pm_per_V": -0.03, "kinetic_energy": "97% on Si"}]}, "r_pm_per_V": {"r13": -0.02, "r51": -0.01}, "electrons_parts_pm_per_V": {"r13": -0.04, "r51": -0.04}, "ions_parts_pm_per_V": {"r13": 0.02, "r51": 0.03}, "refractive_indices_for_light_polarised": {"across c": 3.516, "along c": 3.516}}, "structure": {"cell": {"a": 3.885, "c": 5.493}, "sites": [["Ge", "1a", 0, 0, 0], ["Si", "1c", 0.5, 0.5, 0.5], ["Si", "2g", 0, 0.5, 0.2549]], "relaxed_in": "r²SCAN", "starting_structure": "an ordered model of a disordered alloy, made by putting other elements into a structure from the Materials Project or the Crystallography Open Database and relaxing it with the learned potential PET-OMat"}, "ground_state": {"method": "r²SCAN", "program": "dft", "energy_above_hull_meV_per_atom": 8, "magnetic_order": "none"}, "notes_on_the_results": {"notes": ["The electrons' response keeps r²SCAN's own gap, which is about 0.6 eV on its k-mesh, though a mesh can miss the band edges. The cell is clamped, as above its acoustic resonances, so the part that a piezoelectric strain adds is left out.", "The product n³r is largest for about the same light and field as r.", "The ratio of n³r to the clamped permittivity along the field is largest for about the same light and field as r.", "The structure was relaxed with older ones.", "The remaining notes are on the crystal's structure and ground state.", "At its size, the gap in r²SCAN is typically 20 to 40% too narrow, by our tests, and can be under half the real one."]}, "run_times": {"this_property": ["r²SCAN DFPT Γ-point phonons, permittivity and Born charges with their ground state (4 atoms, 256 k-points, further k-points of its own for the field's response): 16 s on 16 vCPUs (Intel Xeon).", "r²SCAN DFPT Raman tensors and χ⁽²⁾ with their ground state (4 atoms, 180 k-points, further k-points of its own for the field's response): 67 s on 16 vCPUs (Intel Xeon).", "Together these used 22 vCPU-minutes."]}}